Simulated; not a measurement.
{"property": "adsorption energy", "adsorbate": "SiMe2(NMe2)2", "adsorbate_name": "bis(dimethylamino)dimethylsilane", "adsorbate_formula": "C6H18N2Si", "surface": "bare monoclinic ZrO₂(-111)", "series": ["Adsorption of SiMe2(NMe2)2 on bare oxides, changing the oxide", "Adsorption of SiMe2(NMe2)2 on monoclinic ZrO₂(-111), changing how the surface is ended"], "definition": "The energy of the slab with one adsorbate, less those of the relaxed clean slab and the free adsorbate, so that a negative one means binding. It has no zero-point, thermal or spin–orbit term.", "method": "Plane-wave PAW DFT, with a dipole correction and Gaussian smearing of 0.01 eV, extrapolated to none. r²SCAN+rVV10 relaxed the slabs at a cutoff of 570 eV with the Γ point. rev-vdW-DF2, RPBE-D3, HSE06-D3 and ωB97M-V are self-consistent single points on those structures, at 510 eV (570 for ωB97M-V). D3 is the dftd3 library's, with zero damping for RPBE and Becke–Johnson damping for HSE06. The free adsorbate is in a box, at Γ, relaxed from a conformer that the learned potential OrbMol chose. The DFT code's cutoffs are the middle of a smooth edge, and its single points have its search for lower electronic states. The slab's runs have no spin, and that with the adsorbate was tested for a magnetic state.", "slab": "The slab was cut from the bulk crystal, with 3 trilayers, of which the lowest is held. Its back is bare and relaxed. Its cell has 72 O and 36 Zr, and one adsorbate on one side, which is 0.75 per nm².", "search": "The learned potential PET-MAD with D3 and another learned potential proposed poses from 240 starts and 48 further moves. DFT took a few steps in 10 trials, and went on to relax 4. The search was for the whole molecule, and didn't look for its reactions, whose products may lie much lower. Starts were put in contact, so a barrier may lie between the gas and a structure here.", "known_errors": "Against 25 measured energies of small molecules on bare MgO, TiO₂ and ZnO, r²SCAN+rVV10 passed our check. It missed them by 0.12 eV on average (20% of their mean), always binding too strongly, and changes between like cases by 0.08 eV (23%). The other methods' errors in the energies were 9% in rev-vdW-DF2, 17% in RPBE-D3, 24% in HSE06-D3 and 19% in ωB97M-V. None of those adsorbates had Si, so this case counts as unchecked. In 76 adsorptions of molecules on silicon and, less often, its oxide and nitride, mostly weak ones, the mean differences from our values corrected to CCSD(T) were 8% (0.05 eV) for r²SCAN+rVV10, 10% for rev-vdW-DF2, 12% for ωB97M-V, 15% for RPBE-D3 and 17% for HSE06-D3. In 70 random cases, two searches that were at least as thorough as this one differed by over 0.05 eV in five (by up to 1.2 eV, or about 50%), and in a sixth only one of them found a minimum with the molecule whole. So a lower structure is missed in a few per cent or more. In 25 cases, 1.3 to 2 times the area moved the energy by 0.02 eV on average (1%), and 0.19 at most. In 27 cases on nine crystalline faces, a slab half as thick again moved it by 0.01 eV on average (1%) and 0.08 at most, but on rutile TiO₂(110) the thickness moved it by up to 0.3 eV (12%).", "adsorption_energy_eV": {"r²SCAN+rVV10": -1.83, "rev-vdW-DF2": -1.53, "RPBE-D3": -1.61, "HSE06-D3": -1.98, "ωB97M-V": -2.05}, "agreement": "The 5 functionals agree on the sign. They span 0.52 eV, or 28% of r²SCAN+rVV10's value.", "log10_of_the_desorption_rate_per_s": {"about": "Only an estimate, which takes the binding energy for the barrier. Its prefactor of 1e16 per second is assumed, and could be off by two or three powers of ten. Each 0.1 eV of error in the energy is about another, and r²SCAN+rVV10 mostly binds too strongly, so the true rate is probably higher, and may lie outside the range. A reaction may come first.", "150 °C": {"r²SCAN+rVV10": -6, "range_over_the_functionals": [-8, -2]}, "300 °C": {"r²SCAN+rVV10": 0, "range_over_the_functionals": [-2, 3]}}, "in_r²SCAN+rVV10": {"geometry": {"about": "A bond here is a distance within 0.4 Å of the sum of two covalent radii, or 0.3 Å with H.", "binding": "2 of its N are each bonded to 1 Zr of the surface.", "bonds_to_the_surface": {"adsorbate N (which had bonds to 2 C and 1 Si) to surface Zr (which had bonds to 6 O)": {"ang": [2.54, 2.55], "bond_index_ICOBI": [0.27, 0.27]}}, "height_of_its_lowest_N_over_the_outermost_O_ang": 1.52, "its_most_changed_bonds_free_and_adsorbed_ang": {"Si–N": [[1.724, 1.801], [1.724, 1.801]], "C–N": [[1.445, 1.49], [1.445, 1.489], [1.448, 1.488], [1.448, 1.48]], "C–H": [[1.098, 1.087], [1.101, 1.091], [1.098, 1.09], [1.091, 1.085]]}, "largest_move_in_the_slab_but_for_H_ang": {"Zr": 0.12}, "shortest_distance_to_its_periodic_images_ang": 5.9}, "parts_of_the_energy_eV": {"straining_the_slab": 0.31, "straining_the_adsorbate": 0.75, "between_its_periodic_images_without_the_slab": 0.0, "joining_the_two_in_those_shapes": -2.89}, "rVV10's_term_within_the_whole_eV": -0.77, "bader_charges_e": {"net_on_the_adsorbate's_atoms": 0.09, "at_its_closest_bonds_before_and_after": {"adsorbate N (which had bonds to 2 C and 1 Si)": [-1.53, -1.47], "surface Zr (which had bonds to 6 O)": [2.65, 2.66]}}, "dipole_of_the_free_adsorbate_debye": 0.06, "shift_of_the_vacuum_level_on_adsorption_eV": -1.09, "other_relaxed_structures": [{"binding": "2 of its N are each bonded to 1 Zr of the surface.", "closest_bonds": ["adsorbate N (which had bonds to 2 C and 1 Si) to surface Zr (which had bonds to 6 O), 2.61 Å", "adsorbate N (which had bonds to 2 C and 1 Si) to surface Zr (which had bonds to 6 O), 2.67 Å"], "energy_from_the_same_zero_eV": -1.72}, {"binding": "It is split into C4H12NSi (bonded to the surface's O) and C2H6N (bonded to the surface's Zr). Within the adsorbate 1 Si–N bond opened.", "energy_from_the_same_zero_eV": -1.7}], "structure": {"about": "In Å, from the slab's nearest atom, with z along the outward normal.", "cell_ang": [[11.97, 0.0, 0.0], [-4.981, 11.115, 0.0], [0.0, 0.0, 30.0]], "adsorbate": ["Si -1.04 2.67 2.26", "C 0.77 2.35 1.95", "H 1.27 3.21 1.50", "H 1.30 2.15 2.89", "H 0.89 1.49 1.29", "C -1.33 2.80 4.11", "H -2.38 2.84 4.39", "H -0.83 3.68 4.52", "H -0.89 1.93 4.60", "C -3.44 1.30 1.96", "N -1.98 1.25 1.69", "C -1.47 0.04 2.41", "H -3.65 1.39 3.03", "H -3.92 2.12 1.43", "H -3.88 0.35 1.62", "H -1.76 0.06 3.46", "H -0.39 -0.03 2.31", "H -1.91 -0.84 1.94", "C -0.58 5.29 2.03", "N -1.52 4.25 1.53", "C -2.88 4.67 1.93", "H 0.44 5.07 1.75", "H -0.65 5.41 3.12", "H -0.84 6.24 1.56", "H -3.65 4.08 1.43", "H -3.01 5.71 1.63", "H -3.03 4.61 3.01"], "nearest_atoms_of_the_slab": ["O 0.00 0.00 0.00", "O -2.80 2.77 -0.51", "O -2.17 6.49 -0.50", "O 0.59 7.44 0.02", "O -5.72 3.70 0.02", "Zr -1.62 0.89 -0.80", "Zr -1.57 4.35 -1.02", "O -2.84 -1.03 -0.48", "O -0.33 2.56 -0.90", "O 0.49 4.91 -1.05", "Zr 1.61 3.11 -1.41", "O 3.49 2.71 -0.51", "Zr -4.64 2.87 -1.46", "Zr -0.94 8.32 -0.90", "Zr -4.70 -0.61 -1.41", "O -5.85 1.21 -1.12", "Zr -4.04 6.83 -1.42", "O -3.59 4.82 -1.89", "O 2.05 1.10 -1.94", "O 2.90 -0.90 -0.43", "Zr 1.02 -0.82 -1.45", "Zr 1.68 6.59 -1.41", "O -3.49 0.95 -2.13", "Zr -2.23 -3.07 -1.14", "O -0.20 -2.50 -1.10"]}}, "orbital_levels_from_the_vacuum_eV": {"about": "A thin slab's edges differ from a thick crystal's, and may be those of either face. An empty level within 1.2 eV of the vacuum is left out.", "r²SCAN+rVV10": {"clean_slab_over_the_whole_zone": {"highest_filled": -6.85, "lowest_empty": -2.74}, "free_adsorbate": {"highest_filled": -4.92}, "with_the_adsorbate_on_the_mesh": {"highest_filled": -5.79, "lowest_empty": -1.63, "shares_of_those_on_the_adsorbate": [0.0, 0.01]}}, "HSE06": {"clean_slab_over_the_whole_zone": {"highest_filled": -7.54, "lowest_empty": -2.34}, "free_adsorbate": {"highest_filled": -5.62}, "with_the_adsorbate_on_the_mesh": {"highest_filled": -6.49, "lowest_empty": -1.23, "shares_of_those_on_the_adsorbate": [0.0, 0.01]}}}, "runs_below": "They are those on the slab with its adsorbate, and any that ran out of memory. The references' had like inputs, and are left out with their warnings. The first steps were stopped after six on purpose, which the DFT code can call a failure.", "run_times": ["relaxations with a learned potential, and not DFT (135 atoms): 56 s on one shared H100.", "search for poses with the learned potential PET-MAD-S 1.6.0 and D3 (135 atoms): 2,242 s on 16 vCPUs (AMD EPYC).", "r²SCAN+rVV10 first steps from several poses in the DFT code, 3 runs (135 atoms): 282 to 560 s each on 8 vCPUs (AMD EPYC).", "r²SCAN+rVV10 relaxation, 4 runs (135 atoms): 129 to 503 s each on 8 vCPUs (AMD EPYC).", "r²SCAN+rVV10 single point, 3 runs (135 atoms): 266 to 369 s each on 8 vCPUs (AMD EPYC).", "rev-vdW-DF2 and RPBE single points (135 atoms): 67 s on 8 vCPUs (AMD EPYC).", "HSE06 single point (135 atoms): 22 s on one H200.", "ωB97M-V single point (135 atoms): 34 s on one H200."]}